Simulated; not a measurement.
{"formula": "WO(PO4)", "space_group": "Fddd", "property": "relaxed structure and formation energy", "method": {"name": "r²SCAN+U (U = 3 eV on W)", "program": "dft", "known_error": "On oxides and halides with a U in our tests, it missed measured formation enthalpies by 0.03 eV per atom and volumes by 1% on average. Its competing phases and elements may have used any of our builds. Put on one zero, their energies agreed within 0.13 meV per atom in nine of ten, but about one magnetic run in fifty ended in another state."}, "notes": ["A learned potential took the relaxation's first steps, and DFT finished it. No distortion of lower symmetry was looked for, except any that an order of spins or orbitals brings, so the crystal may be unstable against one.", "The values with spin–orbit coupling rest on a further run, with no atom moved and the spins started along c. All the others leave it out.", "The hull is built from a list of measured and predicted phases of these elements, in the same method. Most of those were relaxed by a learned potential and then loosely by DFT, which in a few left the potential's cell as it was.", "The energies of the metals with a U, and of O₂, F₂ and Cl₂, each have a shift that is fitted to measured formation enthalpies.", "A label such as O1 counts that element's sites, in the structure's order.", "The formation energy is relative to W's fitted energy, black P (measured enthalpies usually start from red P or else from white P, which lies higher) and O₂'s fitted energy.", "The formation energy isn't corrected for spin–orbit coupling.", "The gap in r²SCAN+U may be too narrow, but a U on Mo or W can also open a gap in a crystal that is really a metal.", "The magnetic orders were compared without spin–orbit coupling, which is strong on W, and can change which is lowest.", "r²SCAN+U can choose the wrong magnetic order, or give one to a crystal that really has none.", "A U can give moments to a compound with one d electron that really has none, as it does the metal SrVO₃, and VO₂, whose ions really pair."], "caution": "Some of these results are doubtful; see the notes after them.", "values": {"formation_energy_eV_per_atom": -2.252, "energy_above_hull_meV_per_atom": 77, "band_gap_eV": 0.98, "gap_is_direct": false, "least_direct_gap_eV": 1.03, "density_g_per_cm3": 5.56, "volume_Å3_per_atom": 12.57, "magnetic_order": "antiferromagnetic", "kind_of_order_is_decided_in_this_method": true, "net_moment_μB_per_formula_unit": 0.0, "band_gap_with_spin_orbit_eV": 1.0, "dimensions_of_bonding": 3, "is_polar": false, "nearest_neighbours_Å": {"P–O": 1.53, "W–O": 1.88}, "neighbours": {"W": "6 O (2 at 1.88, 2 at 2.01 and 2 at 2.02 Å) [WO₆ octahedron, angles 86 to 94°]", "P": "4 O (2 at 1.53 and 2 at 1.55 Å)", "O1": "2 W at 1.88 Å (137° apart)", "O2": "1 P at 1.53 Å and 1 W at 2.02 Å (P–O–W 146°)", "O3": "1 P at 1.55 Å and 1 W at 2.01 Å (P–O–W 125°)"}, "shortest_distances_of_other_pairs_Å": {"W–W": 3.49}, "lowest_mixture_of_other_formulas": [{"formula": "W2(PO4)3", "space_group": "R-3", "share_of_atoms": 0.607, "formation_energy_eV_per_atom": -2.326, "structure_is_from": "the Materials Project"}, {"formula": "W2O4(PO4)", "space_group": "P2_12_12_1", "share_of_atoms": 0.393, "formation_energy_eV_per_atom": -2.293, "structure_is_from": "the Materials Project"}], "energy_above_that_mixture_meV_per_atom": 61}, "measured": ["Measured on PWO5 (Pna21): volume 13.67 Å³/atom (diffraction)."], "structure": {"origin_choice": 2, "cell": {"a": 7.141, "b": 12.018, "c": 16.408}, "sites": [["W", "16c", 0, 0, 0], ["P", "16g", 0.125, 0.125, 0.4112], ["O", "16g", 0.125, 0.125, 0.0419], ["O", "32h", 0.0469, 0.3574, 0.0348], ["O", "32h", 0.1084, 0.022, 0.3549]], "relaxed_in": "r²SCAN+U (U = 3 eV on W)", "before_relaxation": {"source": "a calculated one from the Alexandria database", "space_group": "Fddd", "origin_choice": 2, "cell": {"a": 7.218, "b": 12.259, "c": 16.696}, "sites": [["W", "16c", 0, 0, 0], ["P", "16g", 0.125, 0.125, 0.4104], ["O", "16g", 0.125, 0.125, 0.0427], ["O", "32h", 0.0455, 0.3563, 0.0358], ["O", "32h", 0.1068, 0.023, 0.3548]]}}, "notes_on_the_results": {"notes": ["Through its 6 O, W shares corners with 2 W (W–O–W 137°) and 4 P. Through its 4 O, P shares corners with 4 W.", "The crystal lies 77 meV per atom above another structure of this formula, one from the Materials Project in space group P2_12_12_1. That structure has a formation energy of −2.329 eV per atom and 13.8 Å³ per atom, and is listed with 28 atoms in its primitive cell. On its own mesh of k-points, that structure's gap is 1.0 eV in r²SCAN+U (a full calculation may find another magnetic order, and a gap that differs by about 1 eV).", "Occupations of the d shells' natural orbitals, out of 1 for each spin, with U = 3 eV on W: W, majority 0.97, 0.38, 0.33, 0.30, 0.28 and minority 0.36, 0.32, 0.25, 0.24, 0.17.", "The electrons with a U may settle in several states, and this is the lowest that a search found in this cell.", "The band gap is indirect, from a point near k = (0.11, 0.33, 1) to Γ. The least direct gap lies at the zone-boundary point k = (0, 0, 1). Here k is in the reciprocal axes of the conventional cell.", "A U works against bonds between atoms of Mo or W, and favours moments in their place: in our tests with r²SCAN, it removed the pairs of MoO₂'s measured structure, and took the real La₂Mo₂O₇ from 9 to 67 meV per atom above the hull. Here such atoms have moments and lie near enough to bond, so those moments, the structure and any gap may be false, and the crystal may seem more stable than it is."]}, "run_times": {"relaxation_and_ground_state": ["The learned potential PET-MAD, first guess at the structure, which DFT may not use (28 atoms): 9 s on 4 vCPUs (Intel Xeon).", "r²SCAN+U single point, 5 runs (28 atoms): from 16 s (63 k-points, light settings) to 32 s (32 k-points, spin-polarised) on 4 vCPUs (Intel Xeon), summing to 2.1 min.", "r²SCAN+U single point, 19 runs (spin-polarised): from 10 s (28 atoms, 63 k-points, light settings) to 73 s (56 atoms, 48 k-points, light settings) on 16 vCPUs (Intel Xeon), summing to 9.0 min.", "r²SCAN+U search for the lowest filling of the orbitals, 2 runs (28 atoms, spin-polarised, light settings): 45 s (12 k-points) and 6.4 min (2×2×2 k-mesh) on 4 vCPUs (Intel Xeon).", "r²SCAN+U relaxation (28 atoms, 63 k-points, spin-polarised, 6 steps): 27 s on 16 vCPUs (Intel Xeon).", "r²SCAN+U single point with band energies, 5 runs (28 atoms, spin-polarised): from 17 s (3×3×3 k-mesh, bands at 20 k-points) to 71 s (108 k-points, bands at 105 k-points) on 16 vCPUs (Intel Xeon), summing to 3.5 min.", "r²SCAN+U+SOC single point with band energies (28 atoms, 3×3×3 k-mesh, bands at 20 k-points): 23 s on 16 vCPUs (AMD EPYC).", "Together these used 4.2 vCPU-hours."]}}